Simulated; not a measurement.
{"formula": "K2SrHgCl6", "space_group": "R3", "property": "band gap", "method": {"name": "HSE06, without phonons or spin–orbit coupling, but for the values that name the coupling", "program": "dft"}, "notes": ["The change that spin–orbit coupling makes to the gap is from HSE06 made self-consistent with it.", "Coordinates of k are in the reciprocal axes of the conventional cell."], "structure": {"cell": {"a": 7.513, "c": 18.407}, "sites": [["K", "3a", 0, 0, 0], ["K", "3a", 0, 0, 0.4978], ["Sr", "3a", 0, 0, 0.7224], ["Hg", "3a", 0, 0, 0.2218], ["Cl", "9b", 0.0684, 0.3336, 0.2936], ["Cl", "9b", 0.0791, 0.7188, 0.7978]], "relaxed_in": "r²SCAN+rVV10", "starting_structure": "a calculated one from the Alexandria database"}, "values": {"band_gap_eV": 4.27, "gap_type": "indirect", "valence_top_at": "zone-boundary point k = (0.5, 0, 0.5)", "conduction_bottom_at": "Γ", "least_direct_gap_eV": 4.5, "least_direct_gap_at": "Γ", "band_gap_with_spin_orbit_eV": 4.24, "least_direct_gap_with_spin_orbit_eV": 4.46}, "ground_state": {"method": "r²SCAN+rVV10", "program": "dft", "energy_above_hull_meV_per_atom": 64, "band_gap_eV": 3.43, "band_gap_with_spin_orbit_eV": 3.39, "magnetic_order": "none"}, "notes_on_the_results": {"on_the_method": {"known_error": "In our tests on ten ionic halides to which it gave 4 to 6 eV, HSE06 was 1.1 to 2.6 eV narrower than the measured band gap."}}, "run_times": {"this_property": ["HSE06 single point with band energies, 2 runs (10 atoms, 16 k-points): 21 s (bands at 1 k-point) and 24 s (bands at 2 k-points) on 16 vCPUs (Intel Xeon).", "HSE06+SOC single point with band energies (10 atoms, 16 k-points, bands at 1 k-point): 90 s on 16 vCPUs (Intel Xeon).", "Together these used 36 vCPU-minutes."]}}